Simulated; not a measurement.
{"formula": "MnNi2Pt8", "space_group": "C2/m", "property": "Bader charges", "method": {"name": "r²SCAN, with Bader's analysis of the density", "program": "our DFT code", "known_error": "In our tests on over 100 crystals, our DFT code's and VASP's mean charges of an element differed by 0.01 e in the median, and by about 0.3 e at most, in perchlorates, where our DFT code's match a calculation with all the electrons."}, "notes": ["Sites are numbered by element in the order of the structure's list, and are given only where an element's atoms differ by 0.05 e or more.", "A Bader charge is not an oxidation state: in a salt it's usually smaller, and in an alloy it also counts how the atoms share the space.", "Our own script averages the atoms' charges, and gives any maximum of the density on a bond between two like atoms of a non-metal or metalloid to those atoms.", "Electrons between the atoms, as in an electride, count as an atom's unless the density has a maximum there.", "The values leave out spin–orbit coupling.", "The remaining notes are on the crystal's structure and ground state.", "r²SCAN can give a metal moments that are too large, or that the real one lacks, and can choose the wrong order."], "structure": {"cell": {"a": 13.909, "b": 3.884, "c": 6.154, "beta": 106.43}, "sites": [["Mn", "2a", 0, 0, 0], ["Ni", "4i", 0.2749, 0, 0.3634], ["Pt", "4i", 0.0986, 0, 0.4551], ["Pt", "4i", 0.1816, 0, 0.9208], ["Pt", "4i", 0.3589, 0, 0.8047], ["Pt", "4i", 0.4534, 0, 0.2734]], "relaxed_in": "r²SCAN", "starting_structure": "a calculated one from the Alexandria database"}, "values": {"mean_charges_e": {"Mn": 1.11, "Ni": 0.5, "Pt": -0.27}, "charges_of_unlike_sites_e": {"Pt1": -0.26, "Pt2": -0.24, "Pt3": -0.3, "Pt4": -0.26}, "mean_basin_volumes_Å3": {"Mn": 9.5, "Ni": 10.0, "Pt": 16.2}}, "ground_state": {"method": "r²SCAN", "program": "our DFT code", "energy_above_hull_meV_per_atom": 39, "magnetic_order": "ferromagnetic"}, "run_times": {"this_property": ["Our DFT code, r²SCAN single point with Bader charges (11 atoms, 600 k-points, spin-polarised): 94 s on 16 vCPUs (AMD EPYC)."]}}